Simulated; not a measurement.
{"formula": "Fr2ZnBr4", "space_group": "P2_1/m", "property": "orbital make-up of the electronic states", "method": {"name": "r²SCAN+rVV10, with Löwdin's projections of the states", "program": "our DFT code", "known_error": "In our tests on 61 crystals, our DFT code and VASP agreed within 0.05 eV on a centre and 1 point on a share nine times in ten, but another choice of orbitals often changes a share by 10 to 60% of itself, and typically moves a centre by 0.1 eV, or by 0.3 for an early metal's d and 0.7 for a metal's p."}, "notes": ["Our DFT code projects the states on free atoms' orbitals, made orthogonal by Löwdin's method, and our own script averages over energy, so counts and shares are approximate.", "A shell's centre is the mean energy of the middle 80% of its filled states, over all its element's atoms, and its marks are the means around their 10% and 90% points. Its count includes its share of the bonds, so a formally empty shell has one too.", "In our tests against measurement (in arXiv:1505.05245 and arXiv:2007.11150), r²SCAN put the d states of Zn and Cd 1.6 to 3.2 eV too high.", "Energies are from the valence-band top, and states are counted down to −17 eV. A shell may have gaps between its marks, so its centre is a mean and needn't be a level. Weight in a distant band can pull a mark far out, and the centre too.", "The shares of the highest filled and the lowest empty state are means over any states that are degenerate with them. Those within 0.3 eV can differ, since a flatter band nearby can outweigh that state.", "These states are calculated without spin–orbit coupling, which would split Br 4p.", "The remaining notes are on the crystal's structure and ground state.", "Nearly all the compounds of Fr from which the hull is built are copies of like elements' compounds, so a missing competing phase is likelier than usual.", "The gap of a halide in r²SCAN+rVV10 is typically 25 to 35% too narrow, by our tests.", "With spin–orbit coupling a gap in r²SCAN+rVV10 is usually too narrow, so it needn't be nearer the real one than the gap without."], "caution": "Some of these results are doubtful; see the notes after them.", "values": {"filled_shells": {"Zn 3d": {"electrons_per_atom": 10.0, "centre_eV": -5.28, "lower_mark_eV": -5.5, "upper_mark_eV": -4.7}, "Br 4p": {"electrons_per_atom": 5.7, "centre_eV": -1.07, "lower_mark_eV": -2.9, "upper_mark_eV": -0.4}}, "shares_within_0.3_eV_of_the_valence_band_top_percent": {"Br 4p": 95, "Zn 3d": 3, "the rest": 2}, "shares_within_0.3_eV_of_the_conduction_band_bottom_percent": {"Br 4p": 11, "the rest": 89}, "shares_of_the_highest_filled_state_percent": {"Br 4p": 95, "Zn 3d": 3, "the rest": 2}, "shares_of_the_lowest_empty_state_percent": {"Br 4p": 8, "the rest": 92}}, "structure": {"cell": {"a": 7.249, "b": 7.601, "c": 10.384, "beta": 110.45}, "sites": [["Fr", "2e", 0.1492, 0.25, 0.3926], ["Fr", "2e", 0.3001, 0.25, 0.9712], ["Zn", "2e", 0.6595, 0.25, 0.7645], ["Br", "2e", 0.8263, 0.25, 0.0154], ["Br", "2e", 0.8942, 0.25, 0.6495], ["Br", "4f", 0.4523, 0.5053, 0.7053]], "relaxed_in": "r²SCAN+rVV10", "starting_structure": "a guess, made by putting other elements into another crystal's structure, with its cell estimated from like compounds, by learned potentials and a fit to DFT's volumes"}, "ground_state": {"method": "r²SCAN+rVV10", "program": "our DFT code", "energy_above_hull_meV_per_atom": 8, "magnetic_order": "none"}, "notes_on_the_results": {"notes": ["The rest of the states lies in shells that aren't named, such as most elements' outer s, or in no orbital, as between the atoms. At the conduction-band bottom it is so large that the named shells are a poor description. Most metals' empty p shells aren't projected on, so their neighbours' counts and shares take in part of that weight.", "The remaining notes are on the crystal's structure and ground state.", "The crystal lies 8 meV per atom above another structure of this formula, one built by analogy with a form of Rb₂ZnBr₄, in space group Pnma."]}, "run_times": {"this_property": ["Our DFT code, r²SCAN+rVV10 single point with density of states (14 atoms, 48 k-points, 384-point k-mesh for the density of states): 77 s on 16 vCPUs (Intel Xeon)."]}}